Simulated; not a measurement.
{"material": "amorphous Ge₀.₅Ti₀.₅O₁.₄₅N₀.₃₆ on Si", "family": "amorphous insulators on silicon, germanium and other cubic channels", "design": {"channel": "Si", "host": "Ti", "guest": "Ge", "share": 0.5, "nitrogen": 0.2}, "what": "one cell of amorphous Ge₀.₅Ti₀.₅O₁.₄₅N₀.₃₆", "formula": "Ti20Ge20N14O59", "method": "Quenched from the melt with the learned potential PET-MAD, which also gave the vibrations, and relaxed with its cell in r²SCAN (our DFT code). The gap with vibrations is from one snapshot, so its difference from the gap at rest is noisy. A gap is at Γ. It passes over one filled level for every 20 anions, and up to as many empty ones that are spread over fewer than ten atoms. The optical permittivity is from r²SCAN in VASP.", "check_against_measurements": {"summary": "This method failed its check, against internal photoemission from one group on 12 channels and photoemission from seven groups on silicon. Between channels, a change in the insulator's conduction edge over the channel's valence edge was 0.68 eV off (root mean square), where 0.5 was allowed and predicting no change gives 0.70. A change of insulator was 0.69 eV off for electrons, against 0.64, and 0.87 for holes, against 0.92. Without silica, both were about twice as far off as predicting no change. Against internal photoemission, the conduction edges of insulators other than silica lay 0.5 eV too low on silicon, on average, and 0.5 eV too high on germanium. Barriers for holes were 0.7 eV too high on average, and Al₂O₃'s and HfO₂'s on silicon 0.9 to 2.3 eV too high. Nine of the alloy channels weren't compared, SiGe among them. The channel's gap, which the barrier for electrons subtracts, is unchecked, as are the density, the permittivity and the bonds.", "properties": {}}, "caveats": ["By our own rule, a cell is partly crystallised if its cations' strongest Bragg peak is over half a perfect crystal's. Glassy ones have 0.15 to 0.4 of it, and some lie between.", "The hybrid's gaps of these glasses can miss those of real films by about 2 eV either way. Silica's is 9.9 eV against a measured 8.9 (Afanas'ev and Stesmans, 2000)."], "quench_ps": 15.0, "partly_crystallised": false, "density_g_cm3": 3.475, "optical_permittivity_zz": 3.861, "gap_ev": {"r2scan": 3.187, "hse06": 4.291, "dielectric_dependent_pbe0": 5.14, "dielectric_dependent_pbe0_with_vibrations": 4.833}, "cations": {"Ge": {"anions_around": 4.05, "median_bond_angstrom": 1.786}, "Ti": {"anions_around": 5.1, "median_bond_angstrom": 1.894}}, "largest_force_left_ev_angstrom": 0.017, "structure_from_learned_potential": {"lattice_angstrom": [[11.948, 0.0, 0.0], [0.0, 11.948, 0.0], [0.0, 0.0, 11.948]], "sites_fractional": [["Ge", 0.333, 0.2296, 0.5676], ["O", 0.8457, 0.9816, 0.7222], ["O", 0.0413, 0.3609, 0.2634], ["O", 0.1384, 0.355, 0.9652], ["O", 0.062, 0.45, 0.5001], ["Ge", 0.2141, 0.6614, 0.0449], ["Ge", 0.185, 0.8731, 0.08], ["O", 0.6847, 0.7763, 0.0112], ["O", 0.8652, 0.2584, 0.3619], ["O", 0.5359, 0.443, 0.7749], ["O", 0.6655, 0.5276, 0.5941], ["Ti", 0.3335, 0.6198, 0.6531], ["Ti", 0.0144, 0.7434, 0.2715], ["O", 0.0709, 0.9307, 0.23], ["O", 0.2503, 0.9342, 0.4011], ["N", 0.2304, 0.5656, 0.3666], ["Ti", 0.1941, 0.4854, 0.8549], ["Ti", 0.2864, 0.3217, 0.02], ["O", 0.3624, 0.7495, 0.2991], ["Ge", 0.3339, 0.8674, 0.8641], ["O", 0.4946, 0.6494, 0.6808], ["O", 0.2393, 0.3467, 0.1604], ["Ge", 0.6131, 0.6178, 0.477], ["Ge", 0.0246, 0.2614, 0.955], ["O", 0.5965, 0.609, 0.1633], ["Ti", 0.5741, 0.3811, 0.5267], ["O", 0.4969, 0.5258, 0.4726], ["O", 0.5051, 0.2414, 0.8645], ["O", 1.0, 0.5928, 0.2972], ["O", 0.6512, 0.1818, 0.2643], ["O", 0.2613, 0.9907, 0.8295], ["Ti", 0.0918, 0.4805, 0.3545], ["Ti", 0.5174, 0.3829, 0.9202], ["O", 0.3694, 0.8107, 0.7348], ["N", 0.1096, 0.9871, 0.0169], ["N", 0.1939, 0.2658, 0.6182], ["Ge", 0.5779, 0.8948, 0.4421], ["Ge", 0.1605, 0.4175, 0.606], ["O", 0.692, 0.9763, 0.3921], ["Ti", 0.7294, 0.5823, 0.2212], ["O", 0.6617, 0.3526, 0.9771], ["N", 0.2646, 0.7923, 0.9751], ["N", 0.2904, 0.4914, 0.5788], ["Ti", 0.8513, 0.9759, 0.3644], ["Ge", 0.603, 0.5609, 0.7284], ["O", 0.3273, 0.4112, 0.8911], ["O", 0.1025, 0.4386, 0.7402], ["Ge", 0.1821, 0.009, 0.2888], ["Ge", 0.1895, 0.0765, 0.9236], ["Ti", 0.7041, 0.9714, 0.7834], ["Ti", 0.9653, 0.2321, 0.2469], ["O", 0.4405, 0.3725, 0.0632], ["Ge", 0.0945, 0.1788, 0.6975], ["N", 0.2914, 0.9592, 0.1726], ["N", 0.5146, 0.0514, 0.1082], ["Ti", 0.2484, 0.719, 0.399], ["Ti", 0.5012, 0.8162, 0.6497], ["Ge", 0.5352, 0.1969, 0.7298], ["O", 0.728, 0.4254, 0.2149], ["Ti", 0.4556, 0.5177, 0.1345], ["O", 0.1332, 0.5739, 0.9636], ["O", 0.2562, 0.6059, 0.7796], ["O", 0.8312, 0.2685, 0.1554], ["O", 0.7757, 0.5397, 0.0443], ["O", 0.0043, 0.1747, 0.0769], ["O", 0.6896, 0.9771, 0.9314], ["N", 0.1302, 0.7442, 0.1445], ["O", 0.897, 0.9048, 0.0652], ["O", 0.6579, 0.3477, 0.413], ["N", 0.0893, 0.1667, 0.8514], ["O", 0.4302, 0.47, 0.2739], ["N", 0.4817, 0.9564, 0.3288], ["O", 0.6907, 0.6192, 0.8275], ["O", 0.0852, 0.0351, 0.6531], ["O", 0.896, 0.8419, 0.3304], ["Ti", 0.3467, 0.4673, 0.4085], ["N", 0.1275, 0.149, 0.2836], ["O", 0.1028, 0.7655, 0.3892], ["Ti", 0.6069, 0.0432, 0.2372], ["Ti", 0.663, 0.6206, 0.9803], ["O", 0.9034, 0.0674, 0.2488], ["O", 0.9506, 0.1986, 0.6587], ["O", 0.4647, 0.9188, 0.9125], ["O", 0.6071, 0.2843, 0.6363], ["O", 0.6256, 0.0844, 0.7309], ["O", 0.4928, 0.8205, 0.1176], ["O", 0.3295, 0.5876, 0.0984], ["O", 0.2447, 0.3463, 0.3844], ["O", 0.62, 0.8515, 0.7303], ["O", 0.6953, 0.9346, 0.1688], ["O", 0.3221, 0.1302, 0.4601], ["Ge", 0.3701, 0.0936, 0.1175], ["Ge", 0.4085, 0.8637, 0.2249], ["O", 0.3643, 0.1729, 0.2425], ["N", 0.4785, 0.9486, 0.5511], ["O", 0.9074, 0.0159, 0.4958], ["N", 0.5869, 0.7606, 0.5066], ["Ge", 0.7401, 0.2975, 0.2947], ["O", 0.9015, 0.3383, 0.9482], ["Ge", 0.2393, 0.2515, 0.2719], ["Ge", 0.9376, 0.0514, 0.6332], ["Ti", 0.9879, 0.0164, 0.1165], ["Ge", 0.3777, 0.9969, 0.4498], ["N", 0.291, 0.1603, 0.0068], ["O", 0.7096, 0.6009, 0.3703], ["O", 0.307, 0.7228, 0.5389], ["O", 0.825, 0.7095, 0.1836], ["Ge", 0.7824, 0.8281, 0.1106], ["O", 0.4045, 0.1619, 0.675], ["O", 0.5325, 0.5453, 0.9753], ["Ti", 0.5673, 0.9236, 0.0193], ["Ti", 0.7887, 0.3771, 0.0483], ["O", 0.4269, 0.3268, 0.5041]]}, "structure_after_r2scan": {"lattice_angstrom": [[11.622, -0.081, 0.201], [-0.081, 12.159, 0.236], [0.201, 0.236, 12.012]], "sites_fractional": [["Ge", 0.3364, 0.2284, 0.569], ["O", 0.8468, 0.9693, 0.7174], ["O", 0.0385, 0.3575, 0.2699], ["O", 0.1369, 0.357, 0.9692], ["O", 0.0533, 0.441, 0.5062], ["Ge", 0.2102, 0.6659, 0.0435], ["Ge", 0.1826, 0.8743, 0.085], ["O", 0.6878, 0.7754, 0.0058], ["O", 0.8578, 0.2466, 0.3635], ["O", 0.5456, 0.4499, 0.7722], ["O", 0.6719, 0.538, 0.5878], ["Ti", 0.3394, 0.6059, 0.6401], ["Ti", 0.0047, 0.7338, 0.274], ["O", 0.063, 0.9311, 0.2346], ["O", 0.244, 0.941, 0.4059], ["N", 0.2245, 0.5548, 0.3644], ["Ti", 0.195, 0.4866, 0.8554], ["Ti", 0.2849, 0.3234, 0.0247], ["O", 0.3548, 0.7519, 0.3029], ["Ge", 0.334, 0.8777, 0.8646], ["O", 0.4962, 0.6528, 0.6834], ["O", 0.2374, 0.3414, 0.165], ["Ge", 0.6141, 0.6243, 0.4726], ["Ge", 0.0227, 0.2623, 0.9551], ["O", 0.5975, 0.6095, 0.1554], ["Ti", 0.5792, 0.3884, 0.5267], ["O", 0.4936, 0.5315, 0.4763], ["O", 0.511, 0.2494, 0.8628], ["O", 0.9859, 0.586, 0.3027], ["O", 0.6397, 0.1836, 0.2692], ["O", 0.2646, 0.0019, 0.8316], ["Ti", 0.0807, 0.4756, 0.3592], ["Ti", 0.5153, 0.3885, 0.915], ["O", 0.3669, 0.821, 0.7378], ["N", 0.1137, 0.9922, 0.0246], ["N", 0.1934, 0.2629, 0.6205], ["Ge", 0.5782, 0.8942, 0.4381], ["Ge", 0.155, 0.4103, 0.61], ["O", 0.6977, 0.9764, 0.388], ["Ti", 0.7316, 0.5817, 0.2139], ["O", 0.6584, 0.3588, 0.9837], ["N", 0.2617, 0.7988, 0.9765], ["N", 0.2887, 0.4818, 0.5746], ["Ti", 0.8592, 0.9659, 0.3674], ["Ge", 0.6126, 0.5696, 0.7232], ["O", 0.332, 0.4155, 0.8913], ["O", 0.1023, 0.4314, 0.7471], ["Ge", 0.1761, 0.0073, 0.291], ["Ge", 0.1934, 0.0835, 0.9276], ["Ti", 0.7022, 0.9711, 0.7821], ["Ti", 0.9637, 0.2288, 0.2505], ["O", 0.4384, 0.3782, 0.0636], ["Ge", 0.0938, 0.1725, 0.7022], ["N", 0.2891, 0.96, 0.1756], ["N", 0.5196, 0.053, 0.107], ["Ti", 0.2413, 0.7039, 0.4024], ["Ti", 0.4991, 0.8177, 0.651], ["Ge", 0.5414, 0.2018, 0.7308], ["O", 0.7306, 0.4273, 0.2124], ["Ti", 0.4548, 0.5195, 0.1289], ["O", 0.1359, 0.5763, 0.9627], ["O", 0.2577, 0.6006, 0.7675], ["O", 0.828, 0.2697, 0.1586], ["O", 0.7816, 0.5427, 0.0385], ["O", 0.003, 0.1752, 0.0788], ["O", 0.6966, 0.9767, 0.9302], ["N", 0.1222, 0.7433, 0.1453], ["O", 0.8986, 0.9091, 0.061], ["O", 0.6599, 0.3538, 0.41], ["N", 0.0899, 0.1704, 0.8552], ["O", 0.4336, 0.4713, 0.2723], ["N", 0.483, 0.9569, 0.3258], ["O", 0.701, 0.6255, 0.8195], ["O", 0.093, 0.0317, 0.6617], ["O", 0.8876, 0.8293, 0.3366], ["Ti", 0.3472, 0.46, 0.4058], ["N", 0.1226, 0.146, 0.2885], ["O", 0.0983, 0.7568, 0.3884], ["Ti", 0.6139, 0.0451, 0.2324], ["Ti", 0.6692, 0.6236, 0.9727], ["O", 0.8941, 0.0641, 0.2484], ["O", 0.9486, 0.1856, 0.6572], ["O", 0.4661, 0.9284, 0.9133], ["O", 0.6148, 0.2935, 0.6368], ["O", 0.6311, 0.09, 0.7313], ["O", 0.4881, 0.8224, 0.1174], ["O", 0.326, 0.5904, 0.0986], ["O", 0.2482, 0.3379, 0.3876], ["O", 0.6173, 0.8545, 0.7307], ["O", 0.6903, 0.9266, 0.1655], ["O", 0.3276, 0.1318, 0.4647], ["Ge", 0.3714, 0.095, 0.1191], ["Ge", 0.4068, 0.8666, 0.2282], ["O", 0.3642, 0.1678, 0.2441], ["N", 0.4779, 0.9462, 0.5473], ["O", 0.9253, 0.0049, 0.4929], ["N", 0.5891, 0.7624, 0.5047], ["Ge", 0.7359, 0.2956, 0.2924], ["O", 0.8995, 0.3397, 0.9461], ["Ge", 0.2394, 0.2466, 0.2787], ["Ge", 0.9446, 0.0418, 0.6292], ["Ti", 0.9832, 0.019, 0.1176], ["Ge", 0.376, 0.9991, 0.45], ["N", 0.2942, 0.1659, 0.0095], ["O", 0.7076, 0.6036, 0.3607], ["O", 0.3041, 0.7161, 0.5393], ["O", 0.8315, 0.7102, 0.1767], ["Ge", 0.782, 0.827, 0.1049], ["O", 0.4083, 0.1653, 0.6789], ["O", 0.5341, 0.5492, 0.9702], ["Ti", 0.5681, 0.9266, 0.0201], ["Ti", 0.7875, 0.3821, 0.0493], ["O", 0.4321, 0.3287, 0.504]]}, "run_times": ["r²SCAN and HSE06 on the channel's crystal in our DFT code (8 atoms): 26 s on 16 vCPUs (Intel Xeon).", "melt, quench and vibrations of the glass with PET-MAD, 6 runs (113 atoms): 2,530 to 3,246 s each on 4 vCPUs (AMD EPYC).", "r²SCAN relaxation of the glass in our DFT code, 6 runs (113 atoms): 341 to 822 s each on 16 vCPUs (AMD EPYC, Intel Xeon).", "levels of the glass in our DFT code, once with HSE06 and twice with dielectric-dependent PBE0, 6 runs (113 atoms): 403 to 1,390 s each on 16 vCPUs (AMD EPYC, Intel Xeon).", "melt and quench of the insulator on the channel with PET-MAD, 10 runs (227 atoms): 1,005 to 5,344 s each on 16 vCPUs (AMD EPYC).", "r²SCAN relaxation of the stack in our DFT code, 10 runs (227 atoms): 140 to 290 s each on 16 vCPUs (AMD EPYC, Intel Xeon)."]}